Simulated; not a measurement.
{"formula": "SbAsO4", "space_group": "C2/c", "property": "refractive index and optical absorption", "method": {"name": "r²SCAN by independent particles, moved to HSE06's gap, without excitons, local fields, phonons or spin–orbit coupling", "program": "dft", "known_error": "In our tests on 54 crystals with direct gaps over 1.2 eV, it missed the refractive index measured below the gap by 3% on average, while Abbe numbers were about a quarter too high, and absorption near the edge was often only half the measured."}, "notes": ["If p, d or f levels of Sb form a band edge, spin–orbit coupling mixes them, which can brighten a weak or forbidden transition, though not one that parity forbids, and can shrink the spread between polarisations.", "The onsets share the error of HSE06's gap. In our tests on 31 oxides and halides of Zn, Cd, Ga, In, Ge, Sn or Sb, HSE06's gap was nearly always narrower than the measured one, by 0.55 eV on average.", "Coordinates of k are in the reciprocal axes of the conventional cell.", "The remaining notes are on the crystal's structure and ground state.", "The gap in r²SCAN is typically 20 to 30% too narrow, by our tests."], "structure": {"cell": {"a": 12.022, "b": 4.827, "c": 5.289, "beta": 104.64}, "sites": [["Sb", "4c", 0.25, 0.25, 0], ["As", "4e", 0, 0.1684, 0.25], ["O", "8f", 0.0891, 0.0876, 0.9634], ["O", "8f", 0.1934, 0.4387, 0.6671]], "relaxed_in": "r²SCAN", "starting_structure": "a calculated one from the Open Quantum Materials Database"}, "values": {"refractive_index_at_long_wavelengths": 2.06, "electronic_permittivity": 4.26, "refractive_index_at_589_nm": 2.12, "refractive_index_at_589_nm_by_polarisation": {"along b": 2.02, "at 34° from a": 2.1, "at 20° from c": 2.22}, "birefringence_at_long_wavelengths": 0.181, "birefringence_at_589_nm": 0.201, "abbe_number": 28, "onset_of_direct_absorption_at_1_per_μm_eV": 4.24, "onset_above_band_gap_eV": 0.27, "onset_of_direct_absorption_at_10_per_μm_eV": 4.79, "direct_absorption_at_589_nm_per_μm": 0, "efficiency_of_an_ideal_solar_cell_0.5_μm_thick_by_direct_absorption_percent": 0.0}, "ground_state": {"method": "r²SCAN", "program": "dft", "energy_above_hull_meV_per_atom": 34, "magnetic_order": "none"}, "notes_on_the_results": {"notes": ["Every transition is moved up by 0.79 eV, which makes the least direct gap 4.08 eV, as in HSE06. The band gap in HSE06 is 3.97 eV, and without phonons nothing is absorbed between the two.", "The transition across r²SCAN's least direct gap, at a point near k = (0.44, 0, 0.08), is weak: its Kane energy 2|p|²/m is 0.03 eV, as a mean over polarisations. The first transition at that point whose mean Kane energy is 1 eV or more lies 1.03 eV higher.", "Some polarisation reaches 1 per μm at 4.18 eV, and at 4.60 eV all of them do, a spread of 0.43 eV. The first polarisation lies along b and the last at 45° from a, 90° apart.", "Up to 11 eV, the mean ε₂, smoothed by 0.1 eV, has peaks of 4.5 at 6.3 eV, 5.0 at 7.2 eV and 4.9 at 8.2 eV.", "The remaining notes are on the crystal's structure and ground state.", "Another structure of this formula, a measured one (COD 9011214) in space group P2_1/m, whose strongest bonds, judged by their lengths, form layers, lies 13 meV per atom below the crystal."]}, "run_times": {"this_property": ["HSE06 single point with band energies (12 atoms, 48 k-points, bands at 5 k-points): 19 s on 16 vCPUs (Intel Xeon).", "r²SCAN single point with independent-particle optics (12 atoms, 120 k-points, 60-point k-mesh for the optics, 88 bands, k·p interpolation between the k-points): 20 s on 4 vCPUs (AMD EPYC).", "r²SCAN single point with independent-particle optics (12 atoms, 120 k-points, 1 k-point for the optics, 19 empty bands): 8 s on 4 vCPUs (AMD EPYC).", "Together these used 6.9 vCPU-minutes."]}}